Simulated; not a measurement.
{"title": "PH₃(g) → PH₂* + H*, at neighbouring atoms of two dimers in one row (bare Ge and bare Sn) on Ge(001)-2×1", "sort": "dissociative adsorption", "process": "epitaxy on Ge from the vapour, or its doping, pretreatment or contamination", "equation": "PH₃(g) → PH₂* + H*", "surface": "Ge(001)-2×1: rows of dimers, eight to a cell. It is clean. The site is neighbouring atoms of two dimers in one row (Ge and Sn), which are bare. In the equation, * marks a group on the surface.", "molecules": ["phosphine"], "series": [{"series": "dissociative adsorption, as the site's atoms change (reaction: PH₃(g) → PH₂* + H*; crystal: Ge; face: (001)-2×1; cover of the other sites: none; site: neighbouring atoms of two dimers in one row)", "what_changes": "the site's atoms", "here": "at neighbouring atoms of two dimers in one row (bare Ge and bare Sn)"}, {"series": "dissociative adsorption, as the reaction changes (crystal: Ge; face: (001)-2×1; cover of the other sites: none; at neighbouring atoms of two dimers in one row (bare Ge and bare Sn))", "what_changes": "the reaction", "here": "PH₃(g) → PH₂* + H*"}, {"series": "dissociative adsorption, as the site changes (reaction: PH₃(g) → PH₂* + H*; crystal: Ge; face: (001)-2×1; cover of the other sites: none; site's atoms: Ge and Sn)", "what_changes": "the site", "here": "at neighbouring atoms of two dimers in one row (bare Ge and bare Sn)"}], "method": {"slab": "The slab has 7 atomic layers, and was built at the bulk's r²SCAN+rVV10 lattice constants. Its lowest two layers are held, as is the underside's ending of H. The top's reconstruction and cover were chosen, and weren't tested against others. For this record DFT relaxed all but the 64 held atoms of the slab's 144 (SnGe₁₁₁H₃₂), in a periodic cell of 16.00 by 16.00 Å at 90° (2.56 nm²) that is 25 Å high.", "dft": "Plane-wave PAW DFT in our DFT code, with a cutoff of 510 eV (around which the plane waves fade out), the single k-point (0.25, 0.25), Gaussian smearing of 0.02 eV and a dipole correction. Each gas is one molecule in a box, at the same cutoff. Structures were converged on r²SCAN+rVV10's own forces, to 0.03 eV/Å unless a doubt says otherwise, by our optimiser, in which a learned potential only chooses the next point. Each energy is then a single point with a search for lower electronic states, magnetic ones included. The values in HSE06-D3(BJ), rev-vdW-DF2 and RPBE are such single points on r²SCAN+rVV10's structures, and not those methods' own minima or saddles. RPBE has no dispersion term, so can put a state that dispersion binds, as it does a large adsorbed molecule, far too high.", "search": "Paths were searched with the potential PET-MAD (PET-MAD-S 1.6, learned from r²SCAN without spin), with D3(BJ) added. From 2 choices of reacting atoms it relaxed 95 poses with the bonds half made, tried to climb from 16 of them to saddles, and drove the bonds from 10 other starts, and found 23 paths, repeats included. The choices were of these sorts: PH₂ goes to the Ge atom and H to the Sn atom; PH₂ goes to the Sn atom and H to the Ge atom. 3 of the lowest paths were then tried in DFT. The record gives one that runs downhill from the gas if there is one, and otherwise the lowest, preferring those without side reactions. Each saddle has a negative curvature in DFT, and was followed down on both sides. A lower path, or another reaction altogether, may exist. Any barrier between the gas and the path's start wasn't searched for in DFT.", "zero_point_terms": "They are harmonic, from the vibrations of 11 atoms at and around the reacting bonds, with all the others held. Each is for r²SCAN+rVV10's own states, and needn't suit a method whose value is between others.", "warnings": "The optimiser's points go through the program's interface for dynamics, which can warn of a trajectory's energy whenever the search jumps to an unrelated structure. A real change of electronic state at a given structure shows against its single point, and is then listed as a doubt."}, "known_errors": ["This sort of step missed our check against measurements. Against 3 measured activation energies of hydrides' and HCl's sticking on Si(001) and Ge(001), with zero-point terms added and the lowest of our mechanisms for each, r²SCAN+rVV10 was off by 0.33 eV on average (98% of their mean size), and too low in each. On the same structures the error was 0.26 eV (77%) in HSE06-D3(BJ), 0.21 eV (62%) in rev-vdW-DF2, 0.19 eV (57%) in RPBE. An apparent activation energy of sticking is only a rough measure of the saddle's energy from the gas.", "In 94 random steps of this kind, a second search with two to four times the tries found a path more than 0.1 eV lower, or one with no barrier, in 6, where barriers averaged 1.0 eV. Six slower ones hadn't ended, and neither search can find a mechanism that wasn't among its routes.", "On our structures, mostly of non-metals, VASP's single points repeated 133 of r²SCAN+rVV10's barriers to 0.008 eV on average (1% of their mean size), and 159 reaction energies to 0.012 eV (1%). A finer k-mesh moved such values by under 0.01 eV on average (under 1%), and by 0.17 eV at most.", "Energies are electronic ones, extrapolated to no smearing, with no zero-point, thermal or entropy terms and no spin–orbit coupling. They hold for this slab and coverage, and the slab's size wasn't varied for this case."], "reacting_bonds": {"site_and_mechanism": "PH₂ goes to the Ge atom and H to the Sn atom", "bonds_to_form": ["P145–Ge11", "H146–Sn15"], "bonds_to_break": ["P145–H146"]}, "outcome": "One saddle was found on the path.", "values": [{"quantity": "barrier", "definition": "The energy of the saddle less that of the path's start.", "eV": {"r²SCAN+rVV10": 0.82, "HSE06-D3(BJ)": 0.95, "rev-vdW-DF2": 0.84, "RPBE": 0.86}, "agreement": "The slab's 3 methods with dispersion span 0.13 eV, or 16% of r²SCAN+rVV10's value.", "zero_point_term_to_add_eV": {"r²SCAN+rVV10": -0.13}}, {"quantity": "saddle's energy from the gas", "definition": "The energy of the saddle less that of the reactants apart. It's negative where the saddle lies below the gas's level.", "eV": {"r²SCAN+rVV10": -0.2, "HSE06-D3(BJ)": -0.17, "rev-vdW-DF2": 0.03, "RPBE": 0.48}, "agreement": "The slab's 3 methods with dispersion lie on both sides of zero, and span 0.23 eV, or 115% of r²SCAN+rVV10's value. RPBE, without dispersion, has the opposite sign to r²SCAN+rVV10.", "zero_point_term_to_add_eV": {"r²SCAN+rVV10": -0.05}}, {"quantity": "reverse barrier", "definition": "The energy of the saddle less that of the path's end.", "eV": {"r²SCAN+rVV10": 0.74, "HSE06-D3(BJ)": 0.81, "rev-vdW-DF2": 0.66, "RPBE": 0.7}, "agreement": "The slab's 3 methods with dispersion span 0.15 eV, or 20% of r²SCAN+rVV10's value.", "zero_point_term_to_add_eV": {"r²SCAN+rVV10": -0.06}}, {"quantity": "adsorption energy", "definition": "The energy of the path's start less that of the reactants apart. It's negative where the gas binds. In that state Ge11–P145 formed already, though none of the step's bonds has parted. Only places near the reacting sites were searched.", "eV": {"r²SCAN+rVV10": -1.02, "HSE06-D3(BJ)": -1.12, "rev-vdW-DF2": -0.81, "RPBE": -0.37}, "agreement": "The slab's 3 methods with dispersion agree on the sign, and span 0.31 eV, or 30% of r²SCAN+rVV10's value. RPBE, without dispersion, has the same sign as r²SCAN+rVV10.", "zero_point_term_to_add_eV": {"r²SCAN+rVV10": 0.08}}, {"quantity": "reaction energy", "definition": "The energy of the path's end less that of the reactants apart. It's negative where the step releases energy. The product is the minimum in which this path ends, and may not be the lowest.", "eV": {"r²SCAN+rVV10": -0.94, "HSE06-D3(BJ)": -0.98, "rev-vdW-DF2": -0.63, "RPBE": -0.22}, "agreement": "The slab's 3 methods with dispersion agree on the sign, and span 0.35 eV, or 37% of r²SCAN+rVV10's value. RPBE, without dispersion, has the same sign as r²SCAN+rVV10.", "zero_point_term_to_add_eV": {"r²SCAN+rVV10": 0.01}}, {"quantity": "reaction energy to the lowest product found", "definition": "The same equation's energy, to the lowest product of a separate search over sites and conformers, which a learned potential proposed and DFT relaxed. No path to that product was calculated. This case's series take this value. Its route or site, before it relaxed: PH₂ goes to the Sn atom and H to the Ge atom. In it Ge11 is bonded to H146, Ge27, Ge23 and Ge12; Sn15 is bonded to P145, Ge27, Ge31 and Ge16; P145 is bonded to H148, H147 and Sn15; H146 is bonded to Ge11.", "eV": {"r²SCAN+rVV10": -1.01, "HSE06-D3(BJ)": -1.01, "rev-vdW-DF2": -0.69, "RPBE": -0.37}, "agreement": "The slab's 3 methods with dispersion agree on the sign, and span 0.32 eV, or 32% of r²SCAN+rVV10's value. RPBE, without dispersion, has the same sign as r²SCAN+rVV10."}], "rate_constants": {"about": "log₁₀ of rates in s⁻¹ over one saddle at one site, by harmonic transition-state theory. Each takes its method's energies, and r²SCAN+rVV10's quantum vibrations of the atoms that the zero-point terms cover, with those under 50 cm⁻¹ raised to that. The spread is that of the methods with dispersion. It isn't the whole error, since tunnelling, other paths, anharmonic motion and the other atoms' entropy are left out. None is given where a barrier is too low for the theory, or from a molecule that the method binds by under 3kT. They haven't been checked against measurements, and aren't rates of growth or etching.", "tables": [{"of": "From the gas over the saddle. It's for a free site and an ideal gas at 1 Torr, and holds while adsorbed molecules mostly desorb again. None is given where they would mostly fill the site.", "rates": [{"celsius": 300, "log10_per_second": {"r²SCAN+rVV10": 3.8, "HSE06-D3(BJ)": 3.6, "rev-vdW-DF2": 1.8, "RPBE": -2.2}, "spread_in_decades": 2.0}, {"celsius": 400, "log10_per_second": {"r²SCAN+rVV10": 3.6, "HSE06-D3(BJ)": 3.4, "rev-vdW-DF2": 1.9, "RPBE": -1.5}, "spread_in_decades": 1.7}, {"celsius": 500, "log10_per_second": {"r²SCAN+rVV10": 3.4, "HSE06-D3(BJ)": 3.3, "rev-vdW-DF2": 1.9, "RPBE": -1.0}, "spread_in_decades": 1.5}]}, {"of": "From the path's start over the saddle. The molecule can desorb instead, so this doesn't rank gases by how readily they react.", "rates": [{"celsius": 300, "log10_per_second": {"r²SCAN+rVV10": 6.0, "HSE06-D3(BJ)": 4.9, "rev-vdW-DF2": 5.8, "RPBE": 5.6}, "spread_in_decades": 1.1}, {"celsius": 400, "log10_per_second": {"r²SCAN+rVV10": 6.9, "HSE06-D3(BJ)": 6.0, "rev-vdW-DF2": 6.8, "RPBE": 6.6}, "spread_in_decades": 0.9}, {"celsius": 500, "log10_per_second": {"r²SCAN+rVV10": 7.6, "HSE06-D3(BJ)": 6.8, "rev-vdW-DF2": 7.5, "RPBE": 7.4}, "spread_in_decades": 0.8}]}, {"of": "Backwards from the path's end over the saddle.", "rates": [{"celsius": 300, "log10_per_second": {"r²SCAN+rVV10": 6.3, "HSE06-D3(BJ)": 5.8, "rev-vdW-DF2": 7.1, "RPBE": 6.7}, "spread_in_decades": 1.3}, {"celsius": 400, "log10_per_second": {"r²SCAN+rVV10": 7.2, "HSE06-D3(BJ)": 6.8, "rev-vdW-DF2": 7.9, "RPBE": 7.5}, "spread_in_decades": 1.1}, {"celsius": 500, "log10_per_second": {"r²SCAN+rVV10": 7.9, "HSE06-D3(BJ)": 7.5, "rev-vdW-DF2": 8.5, "RPBE": 8.2}, "spread_in_decades": 1.0}]}]}, "states": {"about": "All of these are r²SCAN+rVV10's, unless a key names another method. An atom's number is its place in the cell, and a bonded neighbour is any atom within about 1.3 times the sum of the covalent radii, which at a saddle can be a mere contact. Energies count from the surface before the step, with any arriving gas far away. An imaginary wavenumber is from DFT's curvature along a direction that the optimiser's model gave, so its size is a lower limit. Stiff vibrations are the harmonic ones above 1300 cm⁻¹, of the atoms around the reacting bonds alone. Bader's charges are left out where their basins were doubtful, and on a slab with covalent bonds between like atoms, where their signs can mislead. Löwdin's are on another scale, and are too positive by the electrons that their orbitals miss, as their mean shows. A slab's gap and edges are those of the whole thin slab at its k-points, surface states and underside included, so they aren't the material's own. Those points omit Γ, so they can overstate even the slab's gap, and serve only to compare states. Where a molecule has no bound empty level, its LUMO is a state of its box. The dipole is the whole cell's, and is positive where its positive end is on top.", "in_order": [{"state": "the surface before the step", "is": "a minimum", "bonded_neighbours_Å": {"Ge11": "Ge23 2.43, Ge27 2.43, Ge12 2.53", "Sn15": "Ge31 2.72, Ge27 2.72, Ge16 2.75"}, "loewdin_charges_e": {"Ge11": 0.2, "Sn15": 0.09, "mean of all atoms": 0.03}, "gap_eV": {"r²SCAN+rVV10": 0.73, "HSE06-D3(BJ)": 1.08}, "band_edges_from_the_vacuum_eV": {"r²SCAN+rVV10": {"highest_filled": -5.12, "lowest_empty": -4.38}, "HSE06-D3(BJ)": {"highest_filled": -5.21, "lowest_empty": -4.13}}, "dipole_e_Å": -0.07}, {"state": "the arriving gas", "is": "a molecule of PH₃", "lengths_Å": {"P145–H146": 1.42}, "stiff_vibrations_per_cm": [2395, 2403, 2405], "bonded_neighbours_Å": {"P145": "H146 1.42, H147 1.42, H148 1.42", "H146": "P145 1.42"}, "loewdin_charges_e": {"P145": 0.06, "H146": 0.04, "mean of all atoms": 0.05}, "homo_lumo_gap_eV": {"r²SCAN+rVV10": 6.77, "HSE06-D3(BJ)": 6.92}}, {"state": "the path's start", "is": "a minimum", "energy_eV": -1.02, "lengths_Å": {"P145–Ge11": 2.39, "H146–Sn15": 3.73, "P145–H146": 1.41}, "stiff_vibrations_per_cm": [2391, 2443, 2458], "bonded_neighbours_Å": {"Ge11": "P145 2.39, Ge23 2.46, Ge27 2.46, Ge12 2.59", "Sn15": "Ge31 2.71, Ge27 2.71, Ge16 2.74", "P145": "H148 1.41, H146 1.41, H147 1.41, Ge11 2.39", "H146": "P145 1.41"}, "loewdin_charges_e": {"Ge11": 0.03, "Sn15": 0.02, "P145": 0.44, "H146": 0.07, "mean of all atoms": 0.03}, "gap_eV": {"r²SCAN+rVV10": 0.73, "HSE06-D3(BJ)": 1.08}, "dipole_e_Å": 0.37}, {"state": "the saddle", "is": "a saddle", "energy_eV": -0.2, "lengths_Å": {"P145–Ge11": 2.35, "H146–Sn15": 1.92, "P145–H146": 1.91}, "angles_deg": {"H146–P145–Ge11": 101, "P145–H146–Sn15": 139}, "imaginary_wavenumber_per_cm": 746, "stiff_vibrations_per_cm": [2375, 2407], "bonded_neighbours_Å": {"Ge11": "P145 2.35, Ge27 2.46, Ge23 2.47, Ge12 2.58", "Sn15": "H146 1.92, Ge27 2.66, Ge31 2.66, Ge16 2.69", "P145": "H147 1.41, H148 1.42, Ge11 2.35", "H146": "Sn15 1.92"}, "loewdin_charges_e": {"Ge11": 0.04, "Sn15": 0.16, "P145": 0.16, "H146": 0.01, "mean of all atoms": 0.03}, "gap_eV": {"r²SCAN+rVV10": 0.73, "HSE06-D3(BJ)": 1.08}, "dipole_e_Å": 0.12}, {"state": "the path's end", "is": "a minimum", "energy_eV": -0.94, "lengths_Å": {"P145–Ge11": 2.35, "H146–Sn15": 1.72, "P145–H146": 4.01}, "stiff_vibrations_per_cm": [1866, 2350, 2366], "bonded_neighbours_Å": {"Ge11": "P145 2.35, Ge27 2.44, Ge23 2.45, Ge12 2.59", "Sn15": "H146 1.72, Ge31 2.62, Ge27 2.62, Ge16 2.68", "P145": "H148 1.42, H147 1.42, Ge11 2.35", "H146": "Sn15 1.72"}, "loewdin_charges_e": {"Ge11": 0.08, "Sn15": 0.34, "P145": -0.01, "H146": -0.06, "mean of all atoms": 0.03}, "gap_eV": {"r²SCAN+rVV10": 0.74, "HSE06-D3(BJ)": 1.08}, "dipole_e_Å": -0.16}]}, "structures": {"about": "Positions in Å of the reacting groups and the atoms that hold them, with the vacuum along +z. The slab is periodic in its plane, so two bonded atoms may be printed a cell apart. The minima and saddles are r²SCAN+rVV10's.", "the path's start": "Ge11 8.87 7.98 15.07; Ge12 11.36 8.00 15.78; Sn15 8.56 12.01 15.97; Ge16 11.10 12.00 14.97; Ge23 8.11 5.86 14.07; Ge27 8.08 10.10 14.10; Ge31 8.07 13.94 14.12; P145 7.66 7.90 17.14; H146 7.79 8.99 18.02; H147 6.26 7.82 17.01; H148 7.92 6.82 17.99", "the saddle": "Ge11 8.84 8.03 15.25; Ge12 11.37 8.03 15.78; Sn15 8.63 11.96 15.68; Ge16 11.21 11.99 14.93; Ge23 8.09 5.93 14.17; Ge27 8.12 9.99 13.97; Ge31 8.03 14.03 14.12; P145 7.89 8.82 17.25; H146 8.20 10.70 17.06; H147 6.50 8.66 17.10; H148 8.12 7.91 18.31", "the path's end": "Ge11 8.80 7.93 15.37; Ge12 11.36 7.99 15.79; Sn15 8.68 12.00 15.48; Ge16 11.31 11.99 14.94; Ge23 8.12 5.93 14.13; Ge27 8.05 9.87 14.09; Ge31 8.04 14.09 14.05; P145 7.76 8.14 17.47; H146 8.31 12.10 17.16; H147 6.47 7.82 16.98; H148 8.04 6.80 17.86"}, "run_times": ["relaxations with the learned potential PET-MAD and D3(BJ) (144 atoms): 47 s on 8 vCPUs (AMD EPYC).", "r²SCAN+rVV10 relaxation in our DFT code, with the learned potential PET-MAD choosing the steps, 13 runs (144 to 150 atoms): 139 to 704 s each on 16 vCPUs (AMD EPYC, Intel Xeon).", "r²SCAN+rVV10 single point in our DFT code, with a search for lower electronic states, 13 runs (144 to 148 atoms): 282 to 875 s each on 16 vCPUs (AMD EPYC, Intel Xeon).", "search for the step's paths with the learned potential PET-MAD and D3(BJ) (148 atoms): 2,957 s on 16 vCPUs (Intel Xeon).", "r²SCAN+rVV10 relaxation of a molecule in our DFT code, with the learned potential PET-MAD choosing the steps, 2 runs (4 atoms): 12 to 22 s each on 8 vCPUs (AMD EPYC).", "r²SCAN+rVV10 single point of a molecule in our DFT code, with a search for lower electronic states (4 atoms): 16 s on 8 vCPUs (AMD EPYC).", "r²SCAN+rVV10 search for saddles and their ends in our DFT code, with the learned potential PET-MAD choosing the steps (148 atoms): 3,695 s on 16 vCPUs (AMD EPYC).", "search for the lowest product with the learned potential PET-MAD and D3(BJ) (148 atoms): 246 s on 16 vCPUs (Intel Xeon).", "rev-vdW-DF2 single point in our DFT code, with a search for lower electronic states, 2 runs (144 to 148 atoms): 206 to 244 s each on 16 vCPUs (AMD EPYC, Intel Xeon 6975P-C).", "RPBE single point in our DFT code, with a search for lower electronic states, 2 runs (144 to 148 atoms): 198 to 316 s each on 16 vCPUs (AMD EPYC, AMD EPYC 9755).", "HSE06-D3(BJ) single point in our DFT code, with a search for lower electronic states (148 atoms): 38 s on one H100.", "rev-vdW-DF2 single point of a molecule in our DFT code, with a search for lower electronic states (4 atoms): 9 s on 8 vCPUs (AMD EPYC).", "RPBE single point of a molecule in our DFT code, with a search for lower electronic states (4 atoms): 6 s on 8 vCPUs (AMD EPYC).", "HSE06-D3(BJ) single point of a molecule in our DFT code, with a search for lower electronic states (4 atoms): 10 s on 8 vCPUs (AMD EPYC).", "HSE06-D3(BJ) single point in our DFT code, with a search for lower electronic states (144 atoms): 35 s on one H200.", "rev-vdW-DF2 single points on 3 structures in our DFT code, with a search for lower electronic states (148 atoms): 730 s on 16 vCPUs (AMD EPYC).", "RPBE single points on 3 structures in our DFT code, with a search for lower electronic states (148 atoms): 705 s on 16 vCPUs (AMD EPYC).", "HSE06-D3(BJ) single points on 3 structures in our DFT code, with a search for lower electronic states (148 atoms): 114 s on one H200.", "r²SCAN+rVV10 force constants by finite differences in our DFT code, 4 runs (144 to 148 atoms): 1,799 to 2,622 s each on 16 vCPUs (AMD EPYC).", "r²SCAN+rVV10 force constants by finite differences in our DFT code (4 atoms): 36 s on 8 vCPUs (AMD EPYC)."]}